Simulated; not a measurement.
{"formula": "Yb(CH3ON)2(HCO2)3", "space_group": "C2", "property": "relaxed structure and formation energy", "method": {"name": "r²SCAN", "program": "dft", "known_error": "On compounds other than oxides and halides in our tests, it missed measured formation enthalpies by 0.06 eV per atom and volumes by 1.6% on average. Its competing phases and elements may have used any of our builds. Put on one zero, their energies agreed within 0.13 meV per atom in nine of ten, but about one magnetic run in fifty ended in another state."}, "notes": ["The values with spin–orbit coupling rest on a further run, with no atom moved and the spins started along c. All the others leave it out.", "The hull is built from a list of measured and predicted phases of these elements, in the same method. Most of those were relaxed by a learned potential and then loosely by DFT, which in a few left the potential's cell as it was.", "The formation energy leaves out zero-point energy, which matters with so much hydrogen, and in our tests those of compounds rich in N–H bonds lay 0.06 to 0.19 eV per atom below their measured enthalpies.", "An organic compound can lie far above the hull and still keep, since its bonds change only over high barriers.", "A label such as H1 counts that element's sites, in the structure's order.", "The formation energy is relative to N₂ molecules, H₂ molecules, fcc Yb, graphite and O₂ molecules.", "Another structure of this formula may hold other molecules, as an isomer does, and then isn't a form of the same compound.", "r²SCAN binds trivalent Yb too weakly, by about 0.6 eV for each Yb atom beyond its usual error, and divalent YbCl₂ by 0.4, in our tests against measurement. It also puts Yb's filled 4f levels too high, which narrows the gap of a compound of divalent Yb or closes it.", "Beside the open 4f shell of trivalent Ce, Eu or Yb, the gap in r²SCAN usually opens at the 4f levels, and was 4 to 8 times too narrow in our tests on five oxides.", "With spin–orbit coupling a gap in r²SCAN is usually too narrow, so it needn't be nearer the real one than the gap without.", "r²SCAN can choose the wrong magnetic order, or give one to a crystal that really has none."], "caution": "Some of these results are doubtful; see the notes after them.", "structure": {"cell": {"a": 11.187, "b": 7.054, "c": 6.477, "beta": 108.84}, "sites": [["N", "4c", 0.1513, 0, 0.9656], ["H", "2a", 0, 0.3983, 0], ["H", "4c", 0.0088, 0.0279, 0.6802], ["H", "4c", 0.1248, 0.8628, 0.9671], ["H", "4c", 0.1884, 0.8394, 0.3771], ["H", "4c", 0.2212, 0.0567, 0.0934], ["Yb", "2b", 0, 0.4819, 0.5], ["C", "2a", 0, 0.553, 0], ["C", "4c", 0.0874, 0.1032, 0.7976], ["C", "4c", 0.239, 0.7748, 0.5363], ["O", "4c", 0.0047, 0.6368, 0.8307], ["O", "4c", 0.111, 0.2718, 0.7687], ["O", "4c", 0.1473, 0.3133, 0.3742], ["O", "4c", 0.1758, 0.6655, 0.6162]], "relaxed_in": "r²SCAN", "before_relaxation": {"source": "a measured one from the Crystallography Open Database", "space_group": "C2", "cell": {"a": 11.127, "b": 7.087, "c": 6.518, "beta": 109.33}, "sites": [["N", "4c", 0.154, 0, 0.96], ["H", "2a", 0, 0.4136, 0], ["H", "4c", 0.0135, 0.0448, 0.6993], ["H", "4c", 0.1308, 0.8857, 0.9719], ["H", "4c", 0.1981, 0.813, 0.392], ["H", "4c", 0.2206, 0.0455, 0.0555], ["Yb", "2b", 0, 0.48, 0.5], ["C", "2a", 0, 0.545, 0], ["C", "4c", 0.085, 0.1, 0.798], ["C", "4c", 0.2367, 0.772, 0.534], ["O", "4c", 0.0072, 0.6255, 0.834], ["O", "4c", 0.11, 0.264, 0.766], ["O", "4c", 0.1548, 0.32, 0.38], ["O", "4c", 0.1694, 0.675, 0.614]]}}, "values": {"formation_energy_eV_per_atom": -1.011, "energy_above_hull_meV_per_atom": 120, "cohesive_energy_eV_per_atom": 4.75, "band_gap_eV": 0.88, "gap_is_direct": false, "least_direct_gap_eV": 0.9, "density_g_per_cm3": 2.73, "volume_Å3_per_atom": 9.68, "magnetic_order": "ferromagnetic", "kind_of_order_is_decided_in_this_method": false, "net_moment_μB_per_formula_unit": 1.0, "formation_energy_with_spin_orbit_eV_per_atom": -1.016, "band_gap_with_spin_orbit_eV": 0.77, "dimensions_of_bonding": 3, "is_polar": true, "nearest_neighbours_Å": {"N–H": 1.01, "H–C": 1.09, "C–O": 1.25, "Yb–O": 2.27}, "neighbours": {"N": "2 H at 1.01 and 1.02 Å (121° apart) and 1 C at 1.31 Å", "H1, H2 and H4": "1 C at 1.09 to 1.10 Å", "H3 and H5": "1 N at 1.01 to 1.02 Å, facing 1 O at 2.01 to 2.09 Å (N–H···O 151 to 165°)", "Yb": "8 O at 2.27 to 2.39 Å", "C1 and C3": "1 H at 1.09 to 1.10 Å and 2 O at 1.25 to 1.26 Å (O–C–O 124°)", "C2": "1 H at 1.10 Å, 1 O at 1.25 Å and 1 N at 1.31 Å (O–C–N 125°)", "O1, O2, O3 and O4": "1 C at 1.25 to 1.26 Å and 1 Yb at 2.27 to 2.39 Å"}, "lowest_mixture_of_other_formulas": [{"formula": "NH4HCO3", "space_group": "Pccn", "share_of_atoms": 0.4, "formation_energy_eV_per_atom": -0.936, "structure_is_from": "the Materials Project"}, {"formula": "Yb(CO3)(OH)", "space_group": "P2_12_12_1", "share_of_atoms": 0.28, "formation_energy_eV_per_atom": -2.152, "structure_is_by_analogy": true}, {"formula": "NH4CH2O2N", "space_group": "Ibam", "share_of_atoms": 0.22, "formation_energy_eV_per_atom": -0.701, "structure_is_from": "the Materials Project"}, {"formula": "C", "share_of_atoms": 0.1}], "energy_above_that_mixture_meV_per_atom": 120}, "measured": ["Measured at an unlisted temperature: a = 11.127 Å, b = 7.087 Å, c = 6.518 Å and β = 109.33° (Samarasekere et al., Crystal Growth & Design, 2015; COD 4512650). The relaxed volume is 0.3% smaller. In the measured cell, the relaxed fractional coordinates put every atom but H within 0.11 Å of its measured place, and every H within 0.26 Å. A measured place of H is often rough, above all where it was found with X-rays, which hardly see H and put it too near the atom that it is bonded to.", "Measured: volume 9.70 Å³/atom (293 K, diffraction)."], "notes_on_the_results": {"notes": ["DFT reaches this structure both by itself and after a learned potential has taken the relaxation's first steps. No distortion of lower symmetry was looked for, except any that an order of spins or orbitals brings, so the crystal may be unstable against one.", "The lowest orders that were compared lie within 1 meV per magnetic atom of each other, so in this method the crystal would order only below about 10 K, if at all, unless other pairs of spins couple more strongly.", "Another structure of this formula, a measured one (COD 1562665) in space group C222_1, lies 7 meV per atom below the crystal. That structure has a formation energy of −1.018 eV per atom and 10.1 Å³ per atom, and is listed with 50 atoms in its primitive cell. On its own mesh of k-points, that structure's gap is 1.0 eV in r²SCAN (a full calculation may find another magnetic order, and a gap that differs by about 1 eV).", "The magnetic order is undecided, since the lowest states are too close to rank with confidence.", "The band gap is indirect, from the zone-boundary point k = (1, 0, −0.5) to the zone-boundary point k = (1, 0, 0). Both edges of the gap belong to the minority spin. The least direct gap within one spin lies at the zone-boundary point k = (1, 0, −0.5). Here k is in the reciprocal axes of the conventional cell."]}, "run_times": {"relaxation_and_ground_state": ["The learned potential PET-MAD, first guess at the structure, which DFT may not use (25 atoms): 28 s on 4 vCPUs (AMD EPYC).", "r²SCAN single point, 16 runs (spin-polarised): from 7 s (25 atoms, 60 k-points, light settings) to 72 s (50 atoms, 108 k-points) on 16 vCPUs (AMD EPYC), summing to 5.7 min.", "r²SCAN single point (25 atoms, 48 k-points, light settings): 11 s on 4 vCPUs (AMD EPYC).", "r²SCAN relaxation, 2 runs (25 atoms, spin-polarised): 28 s (48 k-points, 9 steps) and 42 s (72 k-points, 10 steps) on 16 vCPUs (AMD EPYC).", "r²SCAN single point with band energies, 4 runs (25 atoms, spin-polarised): from 18 s (48 k-points, bands at 15 k-points) to 51 s (6×6×6 k-mesh, bands at 150 k-points) on 16 vCPUs (AMD EPYC), summing to 2.1 min.", "r²SCAN+SOC single point with band energies, 2 runs (25 atoms, 48 k-points): 37 s (with a search for the band edges over many further k-points) and 39 s (bands at 15 k-points) on 16 vCPUs (AMD EPYC).", "Together these used 2.8 vCPU-hours."]}}